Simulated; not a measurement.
{"formula": "Ba3ZnIn", "space_group": "Cmcm", "property": "one free layer's structure and bands, and the energy to peel it off the crystal", "method": {"name": "r²SCAN+rVV10", "program": "dft", "known_error": "In our tests its exfoliation energies lay within the wide scatter of measurements for three crystals and 35% under the one measurement for a fourth, and of gapless layers only graphene has been compared, whose work function it put 0.3 eV too low."}, "notes": ["Those differ slightly, which adds to the error of any difference between the runs, and can by itself fail a check.", "The layer's values leave out spin–orbit coupling.", "The layer was relaxed with about 14 Å of vacuum between its images, keeping its symmetry, and wasn't tested for distortions or unstable vibrations. Its cell is converged to about 0.3% by its stress, with any steps made between relaxations in fixed cells.", "The space group and the ground state are the bulk crystal's, as are the sizes of the errors in the later notes, though their warnings about the method hold for the layer too."], "caution": "Some of these results are doubtful; see the notes after them.", "values": {"exfoliation_energy_meV_per_Å2": 37.1, "exfoliation_energy_meV_per_atom": 131, "layer_band_gap_eV": 0.0, "layer_states_at_fermi_level_per_eV_per_atom": 0.65, "layer_work_function_eV": 2.47, "layer_magnetic_order": "none", "layer_thickness_between_outermost_nuclei_Å": 7.98, "layer_strain_when_freed_percent": {"least": -0.8, "greatest": -0.7}, "layer_spacing_in_the_crystal_Å": 11.66, "shortest_contact_between_layers_Å": 4.7}, "structure": {"free_layer": {"layer_group_in_its_standard_setting": "p4/nmm", "cell": {"a": 5.898, "b": 5.898, "gamma": 90.0}, "columns": ["element", "x", "y", "height_Å"], "atoms": [["Ba", 0.0, 0.5, -3.991], ["Ba", 0.5, 0.0, -3.991], ["Ba", 0.0, 0.5, 0.0], ["Ba", 0.5, 0.0, 0.0], ["Ba", 0.0, 0.5, 3.991], ["Ba", 0.5, 0.0, 3.991], ["Zn", 0.5, 0.5, -2.173], ["Zn", 0.0, 0.0, 2.173], ["In", 0.0, 0.0, -2.123], ["In", 0.5, 0.5, 2.123]], "relaxed_in": "r²SCAN+rVV10"}, "bulk_crystal": {"cell": {"a": 5.942, "b": 23.329, "c": 5.938}, "sites": [["Ba", "4c", 0, 0.0781, 0.25], ["Ba", "4c", 0, 0.2493, 0.25], ["Ba", "4c", 0, 0.4196, 0.25], ["Zn", "4c", 0, 0.6599, 0.25], ["In", "4c", 0, 0.8395, 0.25]], "relaxed_in": "r²SCAN+rVV10", "starting_structure": "a calculated one from the Alexandria database"}}, "ground_state": {"method": "r²SCAN+rVV10", "program": "dft", "energy_above_hull_meV_per_atom": 37, "magnetic_order": "none"}, "notes_on_the_results": {"notes": ["The shortest contact between the crystal's layers is Ba–Ba, which may be partly a chemical bond, unlike those in the van der Waals crystals of our tests."]}, "run_times": {"this_property": ["r²SCAN+rVV10 single point (10 atoms, 600 k-points): 60 s on 4 vCPUs (Intel Xeon 6975P-C).", "r²SCAN+rVV10 single point, 2 runs (10 atoms, 600 k-points): 27 to 34 s each on 16 vCPUs.", "r²SCAN+rVV10 single point, 4 runs (10 atoms, 100 k-points, cell with vacuum): from 43 s to 4.7 min (spin-polarised) on 4 vCPUs, summing to 10 min.", "r²SCAN+rVV10 relaxation in a fixed cell (10 atoms, 100 k-points, cell with vacuum, 4 steps): 4.7 min on 4 vCPUs (Intel Xeon Platinum 8375C).", "r²SCAN+rVV10 relaxation in a fixed cell, 3 runs (10 atoms, 100 k-points, cell with vacuum, 3 steps): 50 to 71 s each on 16 vCPUs, summing to 3.1 min.", "r²SCAN+rVV10 single point with band energies (10 atoms, 100 k-points, bands at 40 k-points, cell with vacuum): 27 s on 16 vCPUs (AMD EPYC).", "Together these used 2.3 vCPU-hours."]}}